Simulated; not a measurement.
{"formula": "SrMg5P4", "space_group": "P-3m1", "property": "band gap", "method": {"name": "HSE06, without phonons or spin–orbit coupling, but for the values that name the coupling", "program": "dft", "known_error": "In our tests on 150 semiconductors to which it gave 1 to 4 eV, HSE06 missed the measured gap by 0.3 eV on average, and was up to about 1 eV too narrow in ionic ones."}, "values": {"band_gap_eV": 1.9, "gap_type": "indirect", "valence_top_at": "Γ", "conduction_bottom_at": "L", "least_direct_gap_eV": 2.64, "least_direct_gap_at": "Γ", "band_gap_with_spin_orbit_eV": 1.9}, "structure": {"cell": {"a": 4.221, "c": 13.795}, "sites": [["Sr", "1a", 0, 0, 0], ["Mg", "1b", 0, 0, 0.5], ["Mg", "2d", "1/3", "2/3", 0.1974], ["Mg", "2d", "1/3", "2/3", 0.666], ["P", "2d", "1/3", "2/3", 0.3894], ["P", "2d", "1/3", "2/3", 0.8585]], "relaxed_in": "r²SCAN", "starting_structure": "a calculated one, made by putting other elements into a structure from the Materials Project or the Crystallography Open Database and relaxing it with the learned potential PET-OMat"}, "ground_state": {"method": "r²SCAN", "program": "dft", "energy_above_hull_meV_per_atom": 25, "band_gap_eV": 1.61, "magnetic_order": "none"}, "notes_on_the_results": {"notes": ["Spin–orbit coupling doesn't change the gap in r²SCAN on this structure, and so is taken not to change HSE06's."]}, "run_times": {"this_property": ["HSE06 single point (10 atoms, 72 k-points): 11 s on 16 vCPUs (AMD EPYC).", "r²SCAN+SOC single point with band energies (10 atoms, 72 k-points, with a search for the band edges over many further k-points): 7 s on 16 vCPUs (AMD EPYC).", "Together these used 4.8 vCPU-minutes.", "Of these, the runs added for a study of the band edges with spin–orbit coupling (methods run: r²SCAN+SOC) used 1.9 vCPU-minutes.", "A calculation may also rest on runs that weren't added for it."]}}